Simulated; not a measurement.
{"formula": "RbTlCdI4", "space_group": "P2_1/m", "property": "Bader charges", "method": {"name": "r²SCAN+rVV10, with Bader's analysis of the density", "program": "our DFT code", "known_error": "In our tests on over 100 crystals, our DFT code's and VASP's mean charges of an element differed by 0.01 e in the median, and by about 0.3 e at most, in perchlorates, where our DFT code's match a calculation with all the electrons."}, "notes": ["A Bader charge is not an oxidation state: in a salt it's usually smaller, and in an alloy it also counts how the atoms share the space.", "Our own script averages the atoms' charges, and gives any maximum of the density on a bond between two like atoms of a non-metal or metalloid to those atoms.", "The values leave out spin–orbit coupling.", "The remaining notes are on the crystal's structure and ground state.", "Without spin–orbit coupling, the gap in r²SCAN+rVV10 of a halide of Tl or Pb is typically about 10% too narrow.", "With spin–orbit coupling a gap in r²SCAN+rVV10 is usually too narrow, so it needn't be nearer the real one than the gap without."], "structure": {"cell": {"a": 8.082, "b": 8.09, "c": 9.517, "beta": 107.94}, "sites": [["Rb", "2e", 0.2268, 0.25, 0.0576], ["Tl", "2e", 0.2424, 0.25, 0.5623], ["Cd", "2e", 0.7682, 0.25, 0.205], ["I", "2e", 0.5771, 0.25, 0.4011], ["I", "2e", 0.59, 0.25, 0.903], ["I", "4f", -0.0114, 0.0098, 0.7296]], "relaxed_in": "r²SCAN+rVV10", "starting_structure": "a calculated one from the Alexandria database"}, "values": {"mean_charges_e": {"Rb": 0.83, "Tl": 0.64, "Cd": 0.79, "I": -0.57}, "mean_basin_volumes_Å3": {"Rb": 30.0, "Tl": 33.9, "Cd": 22.4, "I": 52.4}}, "ground_state": {"method": "r²SCAN+rVV10", "program": "our DFT code", "energy_above_hull_meV_per_atom": 26, "magnetic_order": "none"}, "run_times": {"this_property": ["Our DFT code, r²SCAN+rVV10 single point with Bader charges (14 atoms, 72 k-points): 33 s on 16 vCPUs (Intel Xeon)."]}}